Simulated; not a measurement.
{"formula": "KCo5S8", "space_group": "C2/m", "property": "band gap under pressure", "method": {"name": "r²SCAN, from cells of slightly less and more volume with the shape and atoms relaxed, at 0 K", "program": "dft", "known_error": "In our tests of r²SCAN on nine mostly stiff crystals without moments, the gap's dE/d ln V was on average 1.0 eV from the measured one and its dE/dP 7 meV per GPa, though a soft crystal's error per GPa can be many times that."}, "caution": "The crystal's structure or ground state is in some doubt; see the notes after the results.", "values": {"gap_slope_with_pressure_meV_per_GPa": -38.5, "gap_slope_with_log_volume_eV": 3.07, "least_direct_gap_slope_with_log_volume_eV": 1.22, "hydrostatic_bulk_modulus_GPa": 79.7}, "structure": {"cell": {"a": 17.245, "b": 3.332, "c": 8.204, "beta": 106.6}, "sites": [["K", "2a", 0, 0, 0], ["Co", "2d", 0, 0.5, 0.5], ["Co", "4i", 0.1591, 0, 0.4737], ["Co", "4i", 0.2035, 0, 0.8263], ["S", "4i", 0.0779, 0, 0.6353], ["S", "4i", 0.2608, 0, 0.3459], ["S", "4i", 0.3242, 0, 0.0184], ["S", "4i", 0.4151, 0, 0.6674]], "relaxed_in": "r²SCAN", "starting_structure": "a calculated one from the Alexandria database"}, "ground_state": {"method": "r²SCAN", "program": "dft", "energy_above_hull_meV_per_atom": 13, "band_gap_eV": 0.49, "magnetic_order": "none"}, "notes_on_the_results": {"notes": ["With 2% less and more volume (steps of 0.02 in ln V), and the shape and atoms relaxed, the pressure changes by +1.67 and −1.52 GPa, which is a bulk modulus of 79.7 GPa. Each 1% of volume changes a by 0.34%, b by 0.19% and c by 0.58%, and the angles too.", "The r²SCAN gap changes by −65 meV when squeezed and by +58 meV when stretched, so dE/d ln V is 3.07 eV and dE/dP is −38.5 meV per GPa.", "The least direct gap changes by −26 meV when squeezed and by +23 meV when stretched, so its dE/d ln V is 1.22 eV and its dE/dP is −15.2 meV per GPa.", "The remaining notes are on the crystal's structure and ground state.", "In r²SCAN, a gap as narrow as this crystal's is often half the real one, or less."]}, "run_times": {"this_property": ["r²SCAN relaxation in a fixed cell, 7 runs (14 atoms, 192 k-points): from 17 s (2 steps) to 41 s (3 steps) on 16 vCPUs (Intel Xeon), summing to 2.8 min.", "r²SCAN single point with band energies, 3 runs (14 atoms, bands at 53 k-points): from 8 s (120 k-points) to 11 s (108 k-points) on 16 vCPUs (Intel Xeon), summing to 30 s.", "Together these used 53 vCPU-minutes."]}}